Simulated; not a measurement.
{"formula": "C12H16N2O", "space_group": "P-1", "property": "refractive index and optical absorption", "method": {"name": "r²SCAN+rVV10 by independent particles, moved to HSE06's gap, without excitons, local fields, phonons or spin–orbit coupling", "program": "dft", "known_error": "In our tests on three crystals of molecules or rare-gas atoms the refractive index was 6 to 9% too high, partly because their relaxed cells are denser than the measured ones."}, "notes": ["Local fields, which are strong in a molecule or a molecular ion, would lower the index most along its bonds, and can halve the birefringence, though they hardly changed a carbonate's.", "The onsets rest on HSE06's gap, which is too narrow in such crystals, and leave out excitons, which lower a real edge and so take back much of that error, or reverse it. In our two tests, that gap lay 0.3 and 0.4 eV above the measured edge of absorption.", "Coordinates of k are in the reciprocal axes of the conventional cell.", "The remaining notes are on the crystal's structure and ground state.", "In a crystal of molecules, the gap in r²SCAN+rVV10 was typically 35 to 45% narrower than by G₀W₀ in our tests."], "structure": {"cell": {"a": 5.443, "b": 10.053, "c": 10.087, "alpha": 82.5, "beta": 77.35, "gamma": 88.14}, "sites": [["C", "2i", 0.0183, 0.3373, 0.3172], ["C", "2i", -0.0101, 0.2809, 0.809], ["C", "2i", 0.0672, 0.3438, 0.9073], ["C", "2i", 0.1422, 0.8725, 0.3835], ["C", "2i", 0.1366, 0.2887, 0.6752], ["C", "2i", 0.2264, 0.242, 0.3372], ["C", "2i", 0.2754, 0.9552, 0.8883], ["C", "2i", 0.2909, 0.4158, 0.8758], ["C", "2i", 0.3607, 0.3629, 0.6432], ["C", "2i", 0.3903, 0.1965, 0.2264], ["C", "2i", 0.4232, 0.9037, 0.7606], ["C", "2i", 0.4354, 0.425, 0.7427], ["H", "2i", -0.0041, 0.4135, 0.3867], ["H", "2i", -0.0501, 0.3355, 1.01], ["H", "2i", 0.0523, 0.3858, 0.212], ["H", "2i", 0.0857, 0.9598, 0.3198], ["H", "2i", 0.0769, 0.9295, 0.9019], ["H", "2i", 0.1842, 0.7747, 0.1637], ["H", "2i", 0.1607, 0.7164, 0.6609], ["H", "2i", 0.1822, 0.9037, 0.4759], ["H", "2i", 0.3138, 0.8283, 0.3289], ["H", "2i", 0.2849, 0.0647, 0.875], ["H", "2i", 0.3733, 0.1252, 0.4822], ["H", "2i", 0.3408, 0.9148, 0.9801], ["H", "2i", 0.3641, 0.2354, 0.1251], ["H", "2i", 0.3501, 0.465, 0.9529], ["H", "2i", 0.3898, 0.5193, 0.2841], ["H", "2i", 0.4766, 0.3704, 0.5404], ["O", "2i", 0.3763, 0.9523, 0.6479], ["N", "2i", 0.056, 0.2283, 0.5757], ["N", "2i", 0.2455, 0.1996, 0.4662]], "relaxed_in": "r²SCAN+rVV10", "starting_structure": "a measured one from the Crystallography Open Database"}, "values": {"refractive_index_at_long_wavelengths": 1.74, "electronic_permittivity": 3.04, "refractive_index_at_589_nm": 1.79, "refractive_index_at_589_nm_by_polarisation": {"at 30° from b": 1.65, "at 15° from a": 1.77, "at 28° from c": 1.95}, "birefringence_at_long_wavelengths": 0.253, "birefringence_at_589_nm": 0.302, "abbe_number": 18, "onset_of_direct_absorption_at_1_per_μm_eV": 3.78, "onset_above_band_gap_eV": 0.03, "onset_of_direct_absorption_at_10_per_μm_eV": 3.8, "direct_absorption_at_589_nm_per_μm": 0, "efficiency_of_an_ideal_solar_cell_0.5_μm_thick_by_direct_absorption_percent": 0.3}, "ground_state": {"method": "r²SCAN+rVV10", "program": "dft", "energy_above_hull_meV_per_atom": 179, "magnetic_order": "none"}, "notes_on_the_results": {"notes": ["Every transition is moved up by 0.85 eV, which makes the least direct gap 3.78 eV, as in HSE06. The band gap in HSE06 is 3.75 eV, and without phonons nothing is absorbed between the two.", "The transition across r²SCAN+rVV10's least direct gap, at the zone-boundary point k = (0.5, 0.5, 0), is weak: its Kane energy 2|p|²/m is 0.52 eV, as a mean over polarisations. The first transition at that point whose mean Kane energy is 1 eV or more lies 1.23 eV higher. But absorption is strong just above that gap, so the transition across the least direct gap doesn't describe the edge.", "Some polarisation reaches 1 per μm at 3.78 eV, and at 4.04 eV all of them do, a spread of 0.26 eV. The first polarisation lies at 51° from c and the last at 16° from a, 77° apart.", "Up to 11 eV, the mean ε₂, smoothed by 0.1 eV, has 6 peaks, of which the lowest in energy and the most prominent are 1.1 at 4.0 eV, 3.4 at 4.6 eV, 2.4 at 6.5 eV and 2.4 at 7.0 eV.", "The remaining notes are on the crystal's structure and ground state.", "Its volume ends 7% smaller than in the measured structure from which it began. The calculation leaves out thermal and zero-point expansion."]}, "run_times": {"this_property": ["HSE06 single point with band energies (62 atoms, 20 k-points, bands at 6 k-points): 26 s on 32 vCPUs (AMD EPYC).", "r²SCAN+rVV10 single point with independent-particle optics (62 atoms, 40 k-points, 218 bands, k·p interpolation between the k-points): 54 s on 16 vCPUs (AMD EPYC).", "r²SCAN+rVV10 single point with independent-particle optics (62 atoms, 40 k-points, 1 k-point for the optics, 84 empty bands): 30 s on 16 vCPUs (AMD EPYC).", "Together these used 36 vCPU-minutes."]}}